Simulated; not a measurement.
{"fragment": "SiHF3", "formula": "SiHF3", "face": "δ-Ni₂Si(100)", "about": "Part of a network of reactions for the thermal atomic layer deposition of Ni2Si on itself. The slab was cut from the crystal at rev-vdW-DF2's lattice (a = 5.016, b = 3.715, c = 7.040 Å), and is 6.9 Å thick, with its lowest 44% of atoms held and Ni outermost. In rev-vdW-DF2 it had the lowest surface energy, by only 1 to 3%, of 57 endings of 9 low-index faces that aren't polar, each in its smallest cell, at chemical potentials midway between those of the film's equilibria with its two neighbouring solids. In rev-vdW-DF2's tests of this slab with Cl, CO and an adatom, a finer k-mesh than the energies' moved an energy of adsorption by up to 0.007 eV (0.5%), a wider cell (where the site was the same) by 0.009 eV (0.7%), and more held layers by 0.07 eV (5.0%), where the percentages are of those energies' mean size. The film is taken to be this form of the crystal, though it may grow in another, or be amorphous.", "method": "Plane-wave PAW DFT. rev-vdW-DF2 made the structures and vibrations, from starts that learned potentials proposed, and r²SCAN+rVV10, optB88-vdW and RPBE are single points on those structures. optB88-vdW is close kin to rev-vdW-DF2, so their agreement shows little, and RPBE has no dispersion, so it binds large fragments too weakly. A star marks what is adsorbed. Each fragment is alone in its cell on a clean face, where a film that grows is crowded and rough. Energies are electronic, with no zero-point energy unless they say so. The slab is Ni48Si24, with its lowest 32 atoms held, in a cell of 1.05 nm² by 22.5 Å, with a dipole correction. Its k-mesh is 2×2 shifted for structures and 3×3 for energies, which are extrapolated from a Gaussian smearing of 0.2 eV. Each energy had a search for lower electronic states. rev-vdW-DF2's also tested for a magnet, and the other methods have spin only where it found one. Free molecules and solids were relaxed in rev-vdW-DF2 too, in cells and meshes of their own, and each method has one cutoff for them and the slab. Atoms count as bonded within 1.22 times the sum of their covalent radii plus 0.1 Å, and hollows of different stacking aren't told apart. Wavenumbers are with the slab held still, so by the reduced mass the stretch of a bond to one of its atoms is too low, by up to about half where that atom is much the lighter.", "search": "The learned potential PET-MAD relaxed 56 starts, which were made by bringing the free molecule down onto the face, and as that could put its centre on the slab, 48 more that were docked. It then tried 32 changes to the lowest. Another learned potential relaxed 96 more starts. DFT relaxed 5 of the proposed structures.", "known_errors": ["Against 9 binding energies of H, O and small molecules on Ru, Rh and Ir, derived from measurements, the mean absolute error was 0.33 eV (29% of the mean size) in rev-vdW-DF2, 0.49 (43%) in r²SCAN+rVV10, 0.33 (29%) in optB88-vdW and 0.29 (25%) in RPBE. In rev-vdW-DF2, all of them were too strong. RPBE's error is mostly that of NH₃ and two alkanes, which it binds too weakly or not at all. In rev-vdW-DF2, 7 differences between them of over 0.2 eV (0.61 on average) were 25% off, and 100% had the right sign. So rev-vdW-DF2 missed our pass mark (0.2 eV and 25%, with differences under 50% off and 85% right in sign). Trends between faces are barely tested. No measured case had a halogen, a precursor or a large ligand, or was on Mo or a compound.", "A random 75 early fragments were searched again, about three times as hard and from another seed. In rev-vdW-DF2 that found a state over 0.1 eV lower (3% of a mean formation energy) in 6 of them, by at most 0.8 eV. The larger ones among them had had about 50 to 65 starts on PET-MAD, where later ones have 112."], "first_starts_that_became_something_else_on_PET-MAD": {"SiF3* + H*": 14}, "adsorption_energy_eV": {"reaction": "SiHF3(g) → SiHF3*", "rev-vdW-DF2": -1.04, "r²SCAN+rVV10": -1.36, "optB88-vdW": -0.99, "RPBE": -0.42, "range": "0.94 eV, 99% of their mean size (0.37 eV without RPBE)", "signs": "agree"}, "formation_energy_eV": {"reaction": "3 HF(g) + SiH4(g) → SiHF3* + 3 H2(g)", "rev-vdW-DF2": -4.95, "r²SCAN+rVV10": -5.51, "optB88-vdW": -5.06, "RPBE": -3.94, "range": "1.57 eV, 32% of their mean size (0.56 eV without RPBE)", "signs": "agree"}, "desorption": {"about": "Whole, by detailed balance with an ideal gas, assuming that every collision sticks with no barrier, on 15 sites a nm². It may react sooner. The adsorbate's atoms vibrate harmonically on a rigid slab, with imaginary modes and those under 50 cm⁻¹ raised to that, which understates the entropy of what is loosely bound.", "°C": [200, 300, 400], "rev-vdW-DF2_zero_point_change_on_adsorbing_eV": -0.03, "free_energy_of_adsorption_at_10_Pa_eV": {"rev-vdW-DF2": [0.15, 0.4, 0.64], "r²SCAN+rVV10": [-0.16, 0.08, 0.33], "optB88-vdW": [0.21, 0.45, 0.69], "RPBE": [0.77, 1.02, 1.26]}, "log10_rate_constant_per_s": {"rev-vdW-DF2": [5.6, 7.4, 8.7], "r²SCAN+rVV10": [2.2, 4.6, 6.3], "optB88-vdW": [6.1, 7.9, 9.0], "RPBE": [12.2, 12.9, 13.3], "range": [10.0, 8.3, 7.0], "range_without_RPBE": [3.9, 3.3, 2.7]}}, "in_rev-vdW-DF2": {"bonded": "Si to 1 Ni; H to 1 Ni; F to 1 Ni", "bonds_to_the_slab_Å": {"Si2–Ni(s)": [2.2], "H3–Ni(s)": [1.5], "F5–Ni(s)": [2.16]}, "own_bonds_Å": {"F1–Si2": 1.6, "Si2–H3": 1.84, "Si2–F4": 1.6, "Si2–F5": 1.66}, "bader_charge_e": -0.14, "bader_charges_e": {"F1": -0.85, "Si2": 2.63, "H3": -0.23, "F4": -0.84, "F5": -0.85}, "work_function_eV": {"clean": 4.95, "with_it": 5.57}, "d_band_centre_of_the_bonded_atoms_when_clean_eV": -1.33, "largest_move_of_a_slab_atom_Å": 0.18, "wavenumbers_cm-1": "29 53 79 163 168 209 296 302 424 438 659 765 828 896 1837", "poses_and_their_eV_above_it_on_the_structures_mesh": [["Si to 1 Ni; H to 1 Ni; F to 1 Ni", 0.0], ["F to 1 Ni; Si to 1 Ni; H to 1 Ni", 0.0], ["Si to 1 Ni; H to 1 Ni", 0.07]], "structure_Å": "F1 0.00 0.00 2.87; Si2 1.12 0.79 2.04; H3 -0.02 2.09 1.41; F4 1.81 1.82 3.05; F5 2.30 -0.37 1.96; Ni(s) 0.48 1.58 0.09; Ni(s) 3.12 -0.90 0.03"}, "doubts": ["Some of these results are doubtful; see the notes after them."], "notes_on_the_results": {"doubts": ["In DFT 1 of its 5 starts didn't stay whole, and the lowest of those became SiF3* + H*, so this minimum may be a high and short-lived one, whose energy is no guide to how strongly the face binds it."]}, "run_times": ["a search for a fragment's poses with the learned potential PET-MAD (77 atoms): 440 s on 16 vCPUs (AMD EPYC).", "relaxations with a learned potential, and not DFT (77 atoms): 8 s on one shared H100.", "rev-vdW-DF2 relaxation of a slab, 6 runs (72 to 77 atoms): 23 to 341 s each on 16 vCPUs (AMD EPYC, Intel Xeon).", "rev-vdW-DF2 single point on a slab, with a search for lower electronic states, 4 runs (72 to 77 atoms): 21 to 238 s each on 16 vCPUs (AMD EPYC).", "r²SCAN+rVV10 single point on a slab, with a search for lower electronic states, 2 runs (72 to 77 atoms): 89 to 115 s each on 16 vCPUs (AMD EPYC).", "optB88-vdW single point on a slab, with a search for lower electronic states, 2 runs (72 to 77 atoms): 32 to 51 s each on 16 vCPUs (AMD EPYC, Intel Xeon).", "RPBE single point on a slab, with a search for lower electronic states, 2 runs (72 to 77 atoms): 26 to 136 s each on 16 vCPUs (AMD EPYC, Intel Xeon).", "rev-vdW-DF2 force constants of an adsorbate by finite differences in the DFT code (77 atoms): 348 s on 16 vCPUs (AMD EPYC)."]}